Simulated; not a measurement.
{"reaction": "SiF3Br → SiF2Br + F", "what": "Loss of F from bromotrifluorosilane as a radical, in the gas", "about": "Each species is calculated as one uncharged molecule in vacuum, in its lowest form found, whatever its form in a real solid, liquid or vapour. Molecules are chosen to fill series, and some have never been made.", "series": ["Loss of X from SiBrX3 as a radical, in the gas", "Loss of F from SiF3Z as a radical, in the gas"], "method": {"program": "The DFT code, in Gaussian basis sets, with all electrons and scalar relativity (X2C).", "structures": "Shapes, conformers and spins were searched with the learned potential OrbMol-v2. The lowest few of each spin were then relaxed in PBE0-D3(BJ), which also gave the harmonic vibrations. That used x2c-TZVPPall on C and H, and the energies' basis on other atoms.", "energies": "Single points on those structures, each with a search for lower electronic states, in x2c-TZVPPall (quadruple zeta from K on) with added diffuse functions, and with no counterpoise correction. Open shells are unrestricted, and so is a singlet where that lowers it. Each species has the spin that is lowest in ωB97M-V, which is the main method. ωB97M(2) is a double hybrid.", "CCSD(T)": "On restricted Hartree–Fock orbitals, in x2c-TZVPPall, plus MP2's change on going to x2c-QZVPPall with added diffuse functions. Hf to Hg instead have cc-pwCVTZ-PP and cc-pwCVQZ-PP, with core potentials. The valence is correlated, with any shells just under it, and the rest is frozen. It isn't extrapolated to a complete basis.", "thermal_terms": "An ideal gas at 1 bar, of rigid rotors with PBE0-D3(BJ)'s unscaled harmonic vibrations. The entropy of modes under about 100 cm⁻¹ is damped by Grimme's formula. Only one conformer counts, so entropies and free energies of floppy molecules are rough. All the methods share these terms, and the spin–orbit shift.", "charges_and_bond_orders": "Intrinsic charges and spin populations come from the DFT code's own form of intrinsic atomic orbitals, and bond orders are Wiberg–Mayer indices in similar orbitals.", "spin_orbit_coupling": "Only degenerate radicals' first-order lowering is counted, from their PBE0 orbitals, or for a free atom from the DFT code's built-in PBE atom."}, "check_against_measurements": "On 36 measured main-group bond enthalpies (nearly all to H, halogens or alkyls, and none of them to Ga or In), ωB97M-V is off by a mean of 10 kJ/mol (3.1%), and passes the marks that were set beforehand. Its changes between like molecules are 18% off, and 40 of the 40 clear ones have the right sign. The other methods' mean errors are PBE0-D3(BJ) 4.7% on 39, r²SCAN-D4 5.4% on 39, ωB97M(2) 3.3%, CCSD(T) 3.3% on 38. Cases that the two ωB97M functionals were probably fitted to don't count for those.", "check_of_the_search": "Of 139 random reactions that were searched again, with 2.5 times the effort and other random starts, 0 of 263 species and 2 of 32 saddles came out over 4 kJ/mol lower. The largest fall in a barrier was 41 kJ/mol (13%). The reaction enthalpies moved by a mean of 0.1 kJ/mol (0.04%). That leaves out 1 whose repeat hadn't ended.", "products_less_reactants": {"enthalpy_at_298_K_kJ_per_mol": {"ωB97M-V": 663.0, "PBE0-D3(BJ)": 635.3, "r²SCAN-D4": 645.4, "ωB97M(2)": 660.0, "CCSD(T)": 668.3}, "agreement": "The 5 values agree on its sign. They span 33 kJ/mol, or 5% of ωB97M-V's.", "its_parts_kJ_per_mol": {"ωB97M-V electronic energy": 670.5, "spin–orbit shift": -1.7, "PBE0-D3(BJ) zero-point energy": -10.2, "heating to 298 K": 4.3}, "PBE0-D3(BJ)_entropy_at_298_K_J_per_mol_K": 156, "ωB97M-V_Gibbs_energy_at_1_bar_kJ_per_mol": {"298 K": 616, "500 K": 585, "700 K": 553}, "D3(BJ)_dispersion's_part_of_PBE0's_value_kJ_per_mol": 1.6}, "the_broken_bond_in_PBE0-D3(BJ)": {"ligand": "F", "distances_Å": {"Si–F": 1.567}, "bond_order": 0.69, "relaxed_force_constant_N_per_m": 604, "ligand's_intrinsic_charge_e": -0.54, "ligand's_Bader_charge_e": -0.84, "electronic_energy_to_part_the_unrelaxed_fragments_kJ_per_mol": 645, "their_relaxation_afterwards_kJ_per_mol": {"the rest": -3, "the ligand": 0}}, "ceilings_on_the_rate": {"method": "A rough ceiling, as no path was searched: the equilibrium constant, times the rate at which the two products would rejoin if every collision of hard spheres 5 Å across did so, and at most kT/h. A barrier to rejoining, a change of spin or the need to line up makes the real rate lower, perhaps by powers of ten. It's the forward rate alone, in the high-pressure limit, so a small molecule at a reactor's pressure can be far slower, and a surface far faster. The rates aren't checked against measurements, and an error of 10 kJ/mol changes one 8-fold at 300 °C. The methods share their entropies, whose error can be tenfold too, and isn't in the spread.", "200 °C": {"log10_of_the_rate_per_s": {"ωB97M-V": -55.0, "PBE0-D3(BJ)": -52.0, "r²SCAN-D4": -53.1, "ωB97M(2)": -54.7, "CCSD(T)": -55.6}, "spread_across_methods_in_powers_of_ten": 3.7, "in_ωB97M-V": {"set_by": "the products' parting", "ΔH_kJ_per_mol": 664, "log10_of_the_prefactor_of_exp(−ΔH/RT)_per_s": 18.3}}, "300 °C": {"log10_of_the_rate_per_s": {"ωB97M-V": -42.3, "PBE0-D3(BJ)": -39.8, "r²SCAN-D4": -40.7, "ωB97M(2)": -42.0, "CCSD(T)": -42.8}, "spread_across_methods_in_powers_of_ten": 3.0, "in_ωB97M-V": {"set_by": "the products' parting", "ΔH_kJ_per_mol": 664, "log10_of_the_prefactor_of_exp(−ΔH/RT)_per_s": 18.2}}, "400 °C": {"log10_of_the_rate_per_s": {"ωB97M-V": -33.3, "PBE0-D3(BJ)": -31.2, "r²SCAN-D4": -32.0, "ωB97M(2)": -33.1, "CCSD(T)": -33.7}, "spread_across_methods_in_powers_of_ten": 2.6, "in_ωB97M-V": {"set_by": "the products' parting", "ΔH_kJ_per_mol": 664, "log10_of_the_prefactor_of_exp(−ΔH/RT)_per_s": 18.2}}}, "species": [{"species": "SiF3Br", "name": "bromotrifluorosilane", "formula": "BrF3Si", "spin": "singlet", "starts_relaxed": {"by the learned potential": 16, "by DFT, until clearly higher": 3}, "in_PBE0-D3(BJ)": {"bonds_to_the_centre": [{"ligand": "F", "count": 3, "distances_Å": {"Si–F": 1.567}, "bond_order": 0.69, "relaxed_force_constant_N_per_m": 604, "ligand's_intrinsic_charge_e": -0.54}, {"ligand": "Br", "count": 1, "distances_Å": {"Si–Br": 2.159}, "bond_order": 1.01, "relaxed_force_constant_N_per_m": 282, "ligand's_intrinsic_charge_e": -0.23}], "angles_degrees": {"Br–Si–F": [111], "F–Si–F": [108]}, "centre's_charge_e": {"intrinsic": 1.85, "Bader": 3.21}, "dipole_moment_D": 0.89, "highest_filled_level_eV": -9.59, "orbital_gap_eV": 8.9, "zero_point_energy_kJ_per_mol": 28.0, "entropy_at_298_K_J_per_mol_K": 320, "strongest_harmonic_infrared_bands_[cm⁻¹,km/mol]": [[282, 12], [327, 36], [507, 138], [862, 216], [999, 339]], "atoms_Å": "Si 0.000 0.000 0.000; F 0.171 1.110 1.093; F -0.476 -1.316 0.706; F -1.121 0.458 -0.995; Br 1.859 -0.329 -1.048"}}, {"species": "SiF2Br", "name": "bromodifluorosilicon", "formula": "BrF2Si", "spin": "doublet", "⟨S²⟩_in_ωB97M-V": 0.752, "starts_relaxed": {"by the learned potential": 16, "by DFT, until clearly higher": 3}, "in_PBE0-D3(BJ)": {"bonds_to_the_centre": [{"ligand": "F", "count": 2, "distances_Å": {"Si–F": 1.586}, "bond_order": 0.71, "relaxed_force_constant_N_per_m": 538, "ligand's_intrinsic_charge_e": -0.54}, {"ligand": "Br", "count": 1, "distances_Å": {"Si–Br": 2.203}, "bond_order": 1.05, "relaxed_force_constant_N_per_m": 226, "ligand's_intrinsic_charge_e": -0.22}], "angles_degrees": {"Br–Si–F": [109], "F–Si–F": [107]}, "centre's_charge_e": {"intrinsic": 1.3, "Bader": 2.36}, "centre's_intrinsic_spin_population": 0.76, "dipole_moment_D": 0.98, "highest_filled_level_eV": -7.44, "orbital_gap_eV": 3.93, "zero_point_energy_kJ_per_mol": 17.8, "entropy_at_298_K_J_per_mol_K": 317, "strongest_harmonic_infrared_bands_[cm⁻¹,km/mol]": [[220, 4], [333, 21], [451, 96], [863, 164], [934, 146]], "atoms_Å": "Si 0.000 0.000 0.000; F 1.294 0.811 0.428; F -0.746 0.879 -1.089; Br 0.604 -1.919 -0.898"}}, {"species": "F", "name": "fluorine atom", "formula": "F", "smiles": "[F]", "spin": "doublet", "⟨S²⟩_in_ωB97M-V": 0.752}], "run_times": ["search over shapes, conformers and spins, with the learned potential OrbMol-v2, 2 runs (4 to 5 atoms): 14 to 16 s each on 4 vCPUs (AMD EPYC).", "PBE0-D3(BJ) relaxations and vibrations, in the DFT code, 3 runs (1 to 5 atoms): 4 to 127 s each on 4 vCPUs (AMD EPYC).", "single points in four functionals, with PBE0's charges and bond orders, in the DFT code, 3 runs (1 to 5 atoms): 3 to 37 s each on 4 vCPUs (AMD EPYC).", "CCSD(T) in a triple-zeta basis, and MP2 in a quadruple-zeta one, in the DFT code, 2 runs (4 to 5 atoms): 30 to 43 s each on 8 vCPUs (AMD EPYC).", "CCSD(T) in a triple-zeta basis, and MP2 in a quadruple-zeta one, in the DFT code (1 atoms): 4 s on 4 vCPUs (AMD EPYC).", "PBE0-D3(BJ) single points of the two unrelaxed fragments, in the DFT code (4 atoms): 8 s on 4 vCPUs (AMD EPYC)."]}